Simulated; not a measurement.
{"formula": "Rb2ThBr2Cl4", "space_group": "I4/mmm", "property": "electric field gradients and quadrupole couplings", "method": {"name": "r²SCAN+rVV10", "program": "dft", "known_error": "In our tests on 74 crystals, 83 quadrupole couplings of various elements lay typically 10% from the measured ones, and within 25% four times in five, though small ones can be far off."}, "notes": ["The gradients are for atoms at rest. Vzz is the tensor's principal value of largest size. A coupling is the size of eQVzz/h, for the isotope's tabulated quadrupole moment Q (Stone, IAEA, INDC(NDS)-0833, 2021).", "Spin–orbit coupling is left out, which can move the gradients at and beside Th. In our tests it moved some heavy elements' by next to nothing, and Bi's in Bi₂Se₃ by over half.", "We haven't compared a gradient at Th with measurement, so the known error doesn't cover it.", "The remaining notes are on the crystal's structure and ground state.", "The gap of a halide in r²SCAN+rVV10 is typically 25 to 35% too narrow, by our tests.", "With spin–orbit coupling a gap in r²SCAN+rVV10 is usually too narrow, so it needn't be nearer the real one than the gap without."], "values": {"sites": {"Rb": {"Vzz_1e21_V_per_m2": 0.6, "asymmetry": 0.0, "isotope": "87Rb", "quadrupole_coupling_size_MHz": 1.93, "highest_NQR_line_MHz": 0.966}, "Th": {"Vzz_1e21_V_per_m2": 13.9, "asymmetry": 0.0, "isotope": "229Th", "quadrupole_coupling_size_MHz": 1045, "highest_NQR_line_MHz": 314}, "Br": {"Vzz_1e21_V_per_m2": 0.99, "asymmetry": 0.0, "isotope": "79Br", "quadrupole_coupling_size_MHz": 7.35, "highest_NQR_line_MHz": 3.68}, "Cl": {"Vzz_1e21_V_per_m2": 0.33, "asymmetry": 0.26, "Vzz_axis": "along c", "isotope": "35Cl", "quadrupole_coupling_size_MHz": 0.647, "highest_NQR_line_MHz": 0.327}}}, "structure": {"cell": {"a": 7.426, "c": 10.864}, "sites": [["Rb", "4d", 0, 0.5, 0.25], ["Th", "2a", 0, 0, 0], ["Br", "4e", 0, 0, 0.2615], ["Cl", "8h", 0.2536, 0.2536, 0]], "relaxed_in": "r²SCAN+rVV10", "starting_structure": "a calculated one from the Alexandria database"}, "ground_state": {"method": "r²SCAN+rVV10", "program": "dft", "energy_above_hull_meV_per_atom": 55, "magnetic_order": "none"}, "notes_on_the_results": {"notes": ["By Löwdin's projections, Cl's p orbital along the axis of Vzz holds 1.85 electrons, and the two across it 1.81 each on average. These counts move charge from anions to cations, so they compare only between sites with like neighbours, and to about 0.03 electron. In our tests an imbalance of under 0.2 electron followed the gradient poorly."]}, "run_times": {"this_property": ["r²SCAN+rVV10 single point with electric field gradients (9 atoms, 5×5×5 k-mesh): 22 s on 4 vCPUs (Intel Xeon).", "r²SCAN+rVV10 single point (9 atoms, 5×5×5 k-mesh): 23 s on 4 vCPUs (Intel Xeon).", "Together these used 3.0 vCPU-minutes."]}}